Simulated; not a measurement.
{"formula": "Cs3ScS3", "space_group": "C2/m", "property": "electric field gradients and quadrupole couplings", "method": {"name": "r²SCAN+rVV10", "program": "dft", "known_error": "In our tests on 74 crystals, 83 quadrupole couplings of various elements lay typically 10% from the measured ones, and within 25% four times in five, though small ones can be far off."}, "notes": ["The gradients are for atoms at rest. Vzz is the tensor's principal value of largest size. A coupling is the size of eQVzz/h, for the isotope's tabulated quadrupole moment Q (Stone, IAEA, INDC(NDS)-0833, 2021). A site's number counts its element's sites in the structure's order.", "The remaining notes are on the crystal's structure and ground state.", "The gap in r²SCAN+rVV10 is typically 20 to 30% too narrow, by our tests."], "caution": "Some of these results are doubtful; see the notes after them.", "values": {"sites": {"Cs1": {"Vzz_1e21_V_per_m2": -1.99, "asymmetry": 0.45, "isotope": "133Cs", "quadrupole_coupling_size_MHz": 0.165, "highest_NQR_line_MHz": 0.035}, "Cs2": {"Vzz_1e21_V_per_m2": -5.88, "asymmetry": 0.97, "isotope": "133Cs", "quadrupole_coupling_size_MHz": 0.488, "highest_NQR_line_MHz": 0.094}, "Cs3": {"Vzz_1e21_V_per_m2": -5.5, "asymmetry": 0.54, "isotope": "133Cs", "quadrupole_coupling_size_MHz": 0.456, "highest_NQR_line_MHz": 0.095}, "Sc": {"Vzz_1e21_V_per_m2": 3.55, "asymmetry": 0.24, "Vzz_axis": "at 89° to its shortest bond (to S)", "isotope": "45Sc", "quadrupole_coupling_size_MHz": 18.9, "highest_NQR_line_MHz": 4.02}, "S1": {"Vzz_1e21_V_per_m2": -1.32, "asymmetry": 0.15, "isotope": "33S", "quadrupole_coupling_size_MHz": 2.22, "highest_NQR_line_MHz": 1.11}, "S2": {"Vzz_1e21_V_per_m2": -1.83, "asymmetry": 0.91, "isotope": "33S", "quadrupole_coupling_size_MHz": 3.07, "highest_NQR_line_MHz": 1.73}}}, "structure": {"cell": {"a": 9.237, "b": 13.752, "c": 8.378, "beta": 103.4}, "sites": [["Cs", "4g", 0, 0.1769, 0], ["Cs", "4h", 0, 0.2637, 0.5], ["Cs", "4i", 0.3794, 0, 0.1437], ["Sc", "4i", 0.1651, 0, 0.6454], ["S", "4i", 0.1007, 0, 0.3397], ["S", "8j", 0.2085, 0.3583, 0.2257]], "relaxed_in": "r²SCAN+rVV10", "starting_structure": "a calculated one, made by putting other elements into a structure from the Materials Project or the Crystallography Open Database and relaxing it with the learned potential PET-OMat"}, "ground_state": {"method": "r²SCAN+rVV10", "program": "dft", "energy_above_hull_meV_per_atom": 0, "magnetic_order": "none"}, "notes_on_the_results": {"notes": ["Where the asymmetry is near 1, Vzz's sign and axis say little."]}, "run_times": {"this_property": ["r²SCAN+rVV10 single point with electric field gradients (14 atoms, 84 k-points): 7 s on 16 vCPUs (AMD EPYC)."]}}